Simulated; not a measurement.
{"series": "Capture at the levels of F_O–La_Hf in Hf₀.₅Zr₀.₅O₂ in hafnia's polar orthorhombic form, with Hf and Zr in alternate (001) planes", "what_changes": "the charge", "about": "These values are gathered from the members' own records, and the series may have further members that aren't given here. A pair of members is compared in the methods that have both. The methods disagree on it if two put it in opposite orders, each by more than any stated margin, and it's otherwise too close to tell if one is within that margin. Signs are counted likewise. A percentage is null where the mean size is within the margin. Agreement between methods doesn't show that they're right.", "quantities": [{"quantity": "the level above the valence band, in eV", "methods_and_checks": ["DFT, in supercells of 120 to 224 sites, with the screened hybrid HSE06, r²SCAN with 1/ε∞ of exact exchange (DD-r²SCAN), the middle-range hybrid HISS and plain r²SCAN. Each has its own band edges and its own curves, along the line between the two charges' minima. A small v is a vacancy. HSE06's levels passed their lab check, missing 55 measured ones, mostly in Si, Ge and GaN, by 0.13 eV on average (10% of the gap), while HISS's and r²SCAN's failed it. HSE06's differences within a host missed by 0.14 eV, nearly their own mean size, its only three in oxides were about 0.4 eV too shallow, and no gate oxide or silicon nitride was checked."], "members": [{"member": "(+2/+1)", "note": "It lies on site 1 of O's 4 kinds (1 Hf and 2 Zr at a mean 2.11 Å in the crystal). Its own record has further notes. It's outside the gap in r²SCAN. The search for starts, in HSE06 or r²SCAN, met a state well under its own lowest F_O–La_Hf(+2), at this charge or another, in which the host had rearranged further or another defect had formed. That state wasn't taken as a start. The search for starts, in HSE06 or r²SCAN, met a state well under its own lowest F_O–La_Hf(+1), at this charge or another, in which the host had rearranged further or another defect had formed. That state wasn't taken as a start.", "HSE06": 0.52, "DD-r²SCAN": 0.9, "r²SCAN": -0.06}, {"member": "(+1/0)", "note": "It lies on site 1 of O's 4 kinds (1 Hf and 2 Zr at a mean 2.11 Å in the crystal). Its own record has further notes. The search for starts, in HSE06 or r²SCAN, met a state well under its own lowest F_O–La_Hf(+1), at this charge or another, in which the host had rearranged further or another defect had formed. That state wasn't taken as a start.", "HSE06": 0.62, "DD-r²SCAN": 0.98, "HISS": 1.04, "r²SCAN": 0.03}, {"member": "(0/-1)", "note": "It lies on site 1 of O's 4 kinds (1 Hf and 2 Zr at a mean 2.11 Å in the crystal). Its own record has further notes.", "HSE06": 5.24, "DD-r²SCAN": 5.63, "HISS": 5.94, "r²SCAN": 4.4}, {"member": "(-1/-2)", "note": "It lies on site 1 of O's 4 kinds (1 Hf and 2 Zr at a mean 2.11 Å in the crystal). Its own record has further notes.", "HSE06": 5.28, "DD-r²SCAN": 5.74, "HISS": 6.1, "r²SCAN": 4.44}]}, {"quantity": "the mean of the two charges' relaxation energies, in eV", "methods_and_checks": ["DFT, in supercells of 120 to 224 sites, with the screened hybrid HSE06, r²SCAN with 1/ε∞ of exact exchange (DD-r²SCAN), the middle-range hybrid HISS and plain r²SCAN. Each has its own band edges and its own curves, along the line between the two charges' minima. A small v is a vacancy. These missed their lab check: 20 in HSE06, mostly in GaN, were too large by 0.17 eV on average (53% of their mean), as an offset and not a factor, though changes within a host were good to 28%."], "members": [{"member": "(+2/+1)", "note": "It lies on site 1 of O's 4 kinds (1 Hf and 2 Zr at a mean 2.11 Å in the crystal). Its own record has further notes. HSE06's, DD-r²SCAN's and r²SCAN's rest on an extended curve.", "HSE06": 1.22, "DD-r²SCAN": 1.28, "HISS": 1.38}, {"member": "(+1/0)", "note": "It lies on site 1 of O's 4 kinds (1 Hf and 2 Zr at a mean 2.11 Å in the crystal). Its own record has further notes. HSE06's, DD-r²SCAN's and r²SCAN's rest on an extended curve.", "HSE06": 1.33, "DD-r²SCAN": 1.41, "HISS": 1.53}, {"member": "(0/-1)", "note": "It lies on site 1 of O's 4 kinds (1 Hf and 2 Zr at a mean 2.11 Å in the crystal). Its own record has further notes. HSE06's, DD-r²SCAN's, HISS's and r²SCAN's rest on an extended curve.", "HSE06": 1.01, "HISS": 1.02}, {"member": "(-1/-2)", "note": "It lies on site 1 of O's 4 kinds (1 Hf and 2 Zr at a mean 2.11 Å in the crystal). Its own record has further notes. r²SCAN's rests on an extended curve.", "HSE06": 0.93, "HISS": 1.08, "r²SCAN": 0.92}]}, {"quantity": "the classical barrier to capturing an electron, in eV, where the level is in the gap and the curves give one under 2.5", "methods_and_checks": ["DFT, in supercells of 120 to 224 sites, with the screened hybrid HSE06, r²SCAN with 1/ε∞ of exact exchange (DD-r²SCAN), the middle-range hybrid HISS and plain r²SCAN. Each has its own band edges and its own curves, along the line between the two charges' minima. A small v is a vacancy. These missed their lab check: half of 16 in HSE06 were 0.12 to 2.3 eV where the measured activation energy is under 0.09, so a high one doesn't show that the real capture is slow."], "members": [{"member": "(+2/+1)", "note": "It lies on site 1 of O's 4 kinds (1 Hf and 2 Zr at a mean 2.11 Å in the crystal). Its own record has further notes. HSE06's rests on an extended curve."}, {"member": "(+1/0)", "note": "It lies on site 1 of O's 4 kinds (1 Hf and 2 Zr at a mean 2.11 Å in the crystal). Its own record has further notes."}, {"member": "(0/-1)", "note": "It lies on site 1 of O's 4 kinds (1 Hf and 2 Zr at a mean 2.11 Å in the crystal). Its own record has further notes. HSE06's, DD-r²SCAN's, HISS's and r²SCAN's rest on an extended curve.", "HSE06": 0.08, "DD-r²SCAN": 0.01, "HISS": 0.04}, {"member": "(-1/-2)", "note": "It lies on site 1 of O's 4 kinds (1 Hf and 2 Zr at a mean 2.11 Å in the crystal). Its own record has further notes. r²SCAN's rests on an extended curve.", "DD-r²SCAN": 0.03}]}, {"quantity": "the classical barrier to capturing a hole, in eV, where the level is in the gap and the curves give one under 2.5", "methods_and_checks": ["DFT, in supercells of 120 to 224 sites, with the screened hybrid HSE06, r²SCAN with 1/ε∞ of exact exchange (DD-r²SCAN), the middle-range hybrid HISS and plain r²SCAN. Each has its own band edges and its own curves, along the line between the two charges' minima. A small v is a vacancy. These missed their lab check: half of 16 in HSE06 were 0.12 to 2.3 eV where the measured activation energy is under 0.09, so a high one doesn't show that the real capture is slow."], "members": [{"member": "(+2/+1)", "note": "It lies on site 1 of O's 4 kinds (1 Hf and 2 Zr at a mean 2.11 Å in the crystal). Its own record has further notes. HSE06's and DD-r²SCAN's rest on an extended curve.", "HSE06": 0.09, "DD-r²SCAN": 0.02, "HISS": 0.03}, {"member": "(+1/0)", "note": "It lies on site 1 of O's 4 kinds (1 Hf and 2 Zr at a mean 2.11 Å in the crystal). Its own record has further notes. HSE06's, DD-r²SCAN's and r²SCAN's rest on an extended curve.", "HSE06": 0.07, "DD-r²SCAN": 0.01, "HISS": 0.02}, {"member": "(0/-1)", "note": "It lies on site 1 of O's 4 kinds (1 Hf and 2 Zr at a mean 2.11 Å in the crystal). Its own record has further notes. HSE06's is over 2.5."}, {"member": "(-1/-2)", "note": "It lies on site 1 of O's 4 kinds (1 Hf and 2 Zr at a mean 2.11 Å in the crystal). Its own record has further notes. HSE06's is over 2.5."}]}]}